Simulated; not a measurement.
{"subject": "AlSb with Si on 6.25% of the Sb sites (1.1×10²¹ cm⁻³)", "series": ["Dopants on 6.25% of the Sb sites of AlSb (1.1×10²¹ cm⁻³)", "Si on Sb in AlSb"], "host": {"name": "AlSb", "space_group": "F-43m", "conventional_vectors_ang": {"a": [6.158, 0.0, 0.0], "b": [0.0, 0.0, 6.158], "c": [0.0, -6.158, 0.0]}, "about": "Its lattice was relaxed beforehand in our DFT code, with r²SCAN+rVV10.", "conduction_edge_at": "0.88 of the way from Γ to X", "valence_edge_at": "Γ"}, "cell": {"about": "One neutral dopant in a periodic cell with the undoped lattice, so the dopants form an ordered array, all of them substitutional, with no pairs, clusters or compensating defects. It doesn't show whether so much can be dissolved, or how much of it would be active in a real sample. In particular, one neutral dopant can't form a negative DX centre by taking another's electron.", "formula": "Al16Sb15Si", "nearest_dopants_apart_ang": 10.7, "vectors_ang": [[-6.158, 6.158, 6.158], [6.158, -6.158, 6.158], [6.158, 6.158, -6.158]]}, "structure": {"method": "r²SCAN in VASP 6.6.1 (our patched build), on a k-mesh of 3×3×3, through Γ, with our own optimiser. PBEsol first relaxed 6 starts with no symmetry in a cell of 64 atoms: the dopant on its site, with its neighbours moved out or in, with a bond broken in either of two ways, and shaken. r²SCAN then relaxed the lowest few there, each with the symmetry that it nearly had, and the best once more with no symmetry and a bond stretched. The lowest, and up to three others that might be lower at this concentration, were then relaxed in this cell. A form with less symmetry is taken only if it's lower by about 0.03 eV. In r²SCAN, a dopant whose valence differs from the replaced atom's began with a moment, and unless one is given lost it, or was lower without it. A hybrid's own relaxation, which wasn't run, might trap a carrier that this leaves free.", "site": "Sb site, beside 4 Al", "point_group": "-43m", "keeps_the_site's_symmetry": true, "dopant's_move_ang": 0.0, "bonds_ang": ["Al 2.461", "Al 2.461", "Al 2.461", "Al 2.461"], "the_replaced_atom's_bonds_ang": ["Al 2.667", "Al 2.667", "Al 2.667", "Al 2.667"], "atoms_near_the_dopant_ang": ["Si 0.000 0.000 0.000", "Al -1.421 1.421 1.421", "Al -1.421 -1.421 -1.421", "Al 1.421 1.421 -1.421", "Al 1.421 -1.421 1.421"]}, "lattice_strain": {"method": "r²SCAN in VASP 6.6.1 (our patched build): the doped cell's stress, less the undoped cell's and corrected for the plane waves' cutoff and the forces left on its atoms, over the host's stiffness. This is the strain that would free the cell, to first order, averaged over the dopant's orientations. It includes the free carriers' own effect. The bands below are at the undoped lattice, and the gap's further change is the undoped host's under this strain, in r²SCAN.", "known_error": "Against measured lattices, for 17 dopants in Si, Ge, diamond, GaAs, GaSb and two oxides, the median error in the strain over the dopants' density was 0.25 Å³, or 9%, with every sign right, which passed our check. In those oxides, Nb's in SrTiO₃ was 1% too large, and Sn's in In₂O₃ 37% too small. It has no layered host.", "mean_linear_strain_percent": -0.499, "linear_strain_over_the_dopants'_density_ang3": -4.66, "gap's_further_change_eV": -0.021}, "bands": {"method": "Each method is a self-consistent run in VASP 6.6.1 (our patched build) on the structure above, with a Gaussian smearing of 0.08 eV and no spin–orbit coupling. Our own script unfolds its orbitals by projecting them on the host's Bloch states. A doped cell's band edge is where most of the weight of the host's edge state has gone, so the dopant's own states may lie in the gap beyond it. Where the dopant splits degenerate states, an edge or valley is the mean of those that fold onto one k-point of the cell. Changes are from the same cell with no dopant, and an edge's own shift is against the mean potential at the cores of the host's atoms beyond the dopant's neighbours. A share on an atom is that of the weight within all the atoms' spheres. Carriers count as free where over half of their orbital (or 35%, if that gives a whole number of them) lies on the host's few states nearest the edge, or nearly all on its nearest dozen, and the edge itself holds some. Two filled orbitals that share one such state evenly count as one. The plane waves reach 330 eV, with the PAW files Al_GW, Sb_GW and Si_GW. The undoped host's Fermi surface for that many carriers comes from fine k-meshes of its primitive cell, in the same method, at 0 K, and gives the rigid bands' values. The unfolded band's shift and slope at 4 pairs of k-points then give the values with the dopant, and those with the same carriers in a uniform background in its place. Those points lie away from the array's Bragg planes, on HSE06's surface for the nearest of 0.5, 1, 2 or 3 carriers in the cell. An ordered array also slows an orbital just by mixing in the host's states that it folds nearby, as a random alloy wouldn't. So the slope is divided by that which the same mixture of up to 14 of the nearest would have in the rigid bands. The Fermi level and the edges keep the array's repulsion between those states, except among nearly level ones, whose mean is taken. The optical mass is ne²/ε₀ωp², with ωp unscreened, so a measured plasma edge lies lower by about √ε∞. It has no enhancement by phonons. None of these functionals has the carriers' dynamical screening, which narrows a real doped crystal's gap, and only the hybrid has part of their exchange. The array folds host states near the valence edge onto each other, and the dopant's self-consistent potential mixes them. The scattering potential is the root-mean-square matrix element between those that first become nearly level, about 0.22 eV from the edge and 0.72 Å⁻¹ apart, times the cell's volume. Where a second band is nearly level at the same wavevector, the mean includes the element with it too, which may be zero by symmetry. In the Born approximation the rate of scattering between them goes as its square. It isn't a mobility, and says nothing of scattering between other states. It's left out where the dopant mixes them strongly with further levels.", "known_error": "The masses missed our check against measured plasma energies: for 10 pairs of host and dopant, HSE06's median error was 32%, and the meta-GGAs' 19 to 34%. In HSE06, Mo in In₂O₃ got no mass, and counts as a miss. P in Ge was within 1%, Sn in In₂O₃ about 10% too light, C in GaAs 45% too heavy, and Nb in SrTiO₃ 65% too light. Two labs' masses for Al in ZnO themselves differ by a factor of 1.8. The rise of the absorption edge, or of the Fermi level over the valence edge, missed our check: for 10 donors in oxides and GaN, HSE06's was always above the measured one, by a median of 0.24 eV, or 82%, and the meta-GGAs' by 0.23 to 0.29 eV. It had the right order in 39 of the 41 pairs of one lab's samples that differ by over 0.05 eV. The gap's narrowing by carriers missed our check: for Si in β-Ga₂O₃ and Zn in GaAs, HSE06 gave only about 12% of that inferred from measurements, and the meta-GGAs about 5%. In our tests on F in ZnO and Al in Si, a cutoff of 620 eV with finer grids moved the meta-GGAs' change of gap, Fermi level and mass by at most 1%. For Al in 54 atoms of Si, a finer k-mesh moved HSE06's by 3%, 1% and under 1%. The array's shape matters. For 147 dopants in two shapes of cell, scaled to one concentration, r²SCAN's change of gap differed by a median of 0.012 eV (28% of it), and for one in ten by over 0.04 eV, or more than its own size. Between two shapes of cell, for 120 donors and acceptors in r²SCAN, the dopant's effect on the Fermi level differed by a median of 0.006 eV (2% of its depth), and for one in ten by over 0.04 eV (9%). Its effect on the mass differed by under 4% of the mass for nine in ten.", "HSE06, a screened hybrid": {"k_mesh": "2×2×2, shifted off Γ", "spin": "It was run without spin.", "outcome": "Each dopant gives 1 free hole to the host's valence band, or 1.1×10²¹ cm⁻³.", "undoped_gap_eV": 1.738, "gap_change_eV": -0.069, "conduction_edge": {"shift_eV": 0.062, "weight_kept_percent": 99, "on_the_dopant_percent": 1.4}, "valence_edge": {"shift_eV": 0.131, "weight_kept_percent": 99, "on_the_dopant_percent": 3.6}, "next_valleys": [{"band": "conduction", "at": "L", "from_the_edge_when_undoped_eV": 0.191, "change_eV": 0.003}, {"band": "conduction", "at": "Γ", "from_the_edge_when_undoped_eV": 0.524, "change_eV": -0.001}], "free_holes": {"with_the_dopant": {"fermi_level_below_the_valence_edge_eV": 0.275, "fermi_level_below_the_conduction_edge_eV": 1.944, "optical_mass_in_electron_masses": 0.431, "unscreened_plasma_energy_eV": 1.85}, "undoped_in_a_uniform_background": {"gap_change_eV": 0.01, "fermi_level_below_the_valence_edge_eV": 0.28, "optical_mass_in_electron_masses": 0.431, "unscreened_plasma_energy_eV": 1.85}, "undoped_with_rigid_bands": {"fermi_level_below_the_valence_edge_eV": 0.277, "optical_mass_in_electron_masses": 0.431, "unscreened_plasma_energy_eV": 1.85, "states_at_the_fermi_level_per_eV_cm3": 6.1e+21}}, "band_at_the_fermi_surface": {"slope_over_the_undoped_band's": 1.0, "at_each_pair_of_k_points": [1.01, 1.0, 1.0, 1.0], "with_only_the_seven_nearest_put_down_to_the_array": 1.0, "with_the_array's_own_slowing": 0.99, "weight_kept_percent": 97, "on_the_dopant_percent": 4.2, "mostly_in_its_shell": "p", "on_the_replaced_atom_when_undoped_percent": 5.4}, "scattering_potential_for_holes_eV_ang3": 30.0}, "r²SCAN, a meta-GGA": {"k_mesh": "6×6×6, shifted off Γ", "spin": "It was run without spin.", "outcome": "Each dopant gives 1 free hole to the host's valence band, or 1.1×10²¹ cm⁻³.", "undoped_gap_eV": 1.469, "gap_change_eV": -0.044, "conduction_edge": {"shift_eV": 0.073, "weight_kept_percent": 99, "on_the_dopant_percent": 1.4}, "valence_edge": {"shift_eV": 0.117, "weight_kept_percent": 99, "on_the_dopant_percent": 3.9}, "next_valleys": [{"band": "conduction", "at": "L", "from_the_edge_when_undoped_eV": 0.229, "change_eV": 0.001}, {"band": "conduction", "at": "Γ", "from_the_edge_when_undoped_eV": 0.626, "change_eV": -0.004}], "free_holes": {"with_the_dopant": {"fermi_level_below_the_valence_edge_eV": 0.265, "fermi_level_below_the_conduction_edge_eV": 1.69, "optical_mass_in_electron_masses": 0.44, "unscreened_plasma_energy_eV": 1.83}, "undoped_in_a_uniform_background": {"gap_change_eV": 0.034, "fermi_level_below_the_valence_edge_eV": 0.271, "optical_mass_in_electron_masses": 0.44, "unscreened_plasma_energy_eV": 1.83}, "undoped_with_rigid_bands": {"fermi_level_below_the_valence_edge_eV": 0.272, "optical_mass_in_electron_masses": 0.437, "unscreened_plasma_energy_eV": 1.84, "states_at_the_fermi_level_per_eV_cm3": 6.2e+21}, "rigid_bands'_change_with_spin_orbit_coupling": {"fermi_level's_depth_eV": 0.159, "optical_mass_percent": 29}}, "band_at_the_fermi_surface": {"slope_over_the_undoped_band's": 0.99, "at_each_pair_of_k_points": [1.0, 1.0, 0.99, 0.99], "with_only_the_seven_nearest_put_down_to_the_array": 0.99, "with_the_array's_own_slowing": 0.98, "weight_kept_percent": 97, "on_the_dopant_percent": 4.7, "mostly_in_its_shell": "p", "on_the_replaced_atom_when_undoped_percent": 5.4}, "scattering_potential_for_holes_eV_ang3": 33.0}, "TASK, a meta-GGA made for band gaps": {"k_mesh": "6×6×6, shifted off Γ", "spin": "It was run without spin.", "outcome": "Each dopant gives 1 free hole to the host's valence band, or 1.1×10²¹ cm⁻³.", "undoped_gap_eV": 2.083, "gap_change_eV": -0.061, "conduction_edge": {"shift_eV": 0.072, "weight_kept_percent": 100, "on_the_dopant_percent": 1.6}, "valence_edge": {"shift_eV": 0.133, "weight_kept_percent": 99, "on_the_dopant_percent": 4.1}, "next_valleys": [{"band": "conduction", "at": "L", "from_the_edge_when_undoped_eV": 0.373, "change_eV": 0.006}, {"band": "conduction", "at": "Γ", "from_the_edge_when_undoped_eV": 0.956, "change_eV": 0.008}], "free_holes": {"with_the_dopant": {"fermi_level_below_the_valence_edge_eV": 0.276, "fermi_level_below_the_conduction_edge_eV": 2.298, "optical_mass_in_electron_masses": 0.432, "unscreened_plasma_energy_eV": 1.85}, "undoped_in_a_uniform_background": {"gap_change_eV": 0.039, "fermi_level_below_the_valence_edge_eV": 0.283, "optical_mass_in_electron_masses": 0.432, "unscreened_plasma_energy_eV": 1.85}, "undoped_with_rigid_bands": {"fermi_level_below_the_valence_edge_eV": 0.283, "optical_mass_in_electron_masses": 0.43, "unscreened_plasma_energy_eV": 1.85, "states_at_the_fermi_level_per_eV_cm3": 5.9e+21}}, "band_at_the_fermi_surface": {"slope_over_the_undoped_band's": 1.0, "at_each_pair_of_k_points": [1.0, 1.0, 0.99, 0.99], "with_only_the_seven_nearest_put_down_to_the_array": 0.99, "with_the_array's_own_slowing": 0.98, "weight_kept_percent": 96, "on_the_dopant_percent": 5.0, "mostly_in_its_shell": "p", "on_the_replaced_atom_when_undoped_percent": 5.4}, "scattering_potential_for_holes_eV_ang3": 38.0}, "LAK, a meta-GGA made for gaps and bonding": {"k_mesh": "6×6×6, shifted off Γ", "spin": "It was run without spin.", "outcome": "Each dopant gives 1 free hole to the host's valence band, or 1.1×10²¹ cm⁻³.", "undoped_gap_eV": 1.645, "gap_change_eV": -0.041, "conduction_edge": {"shift_eV": 0.078, "weight_kept_percent": 99, "on_the_dopant_percent": 1.3}, "valence_edge": {"shift_eV": 0.119, "weight_kept_percent": 99, "on_the_dopant_percent": 3.8}, "next_valleys": [{"band": "conduction", "at": "L", "from_the_edge_when_undoped_eV": 0.216, "change_eV": 0.001}, {"band": "conduction", "at": "Γ", "from_the_edge_when_undoped_eV": 0.706, "change_eV": -0.012}], "free_holes": {"with_the_dopant": {"fermi_level_below_the_valence_edge_eV": 0.274, "fermi_level_below_the_conduction_edge_eV": 1.879, "optical_mass_in_electron_masses": 0.444, "unscreened_plasma_energy_eV": 1.82}, "undoped_in_a_uniform_background": {"gap_change_eV": 0.028, "fermi_level_below_the_valence_edge_eV": 0.28, "optical_mass_in_electron_masses": 0.443, "unscreened_plasma_energy_eV": 1.83}, "undoped_with_rigid_bands": {"fermi_level_below_the_valence_edge_eV": 0.281, "optical_mass_in_electron_masses": 0.44, "unscreened_plasma_energy_eV": 1.83, "states_at_the_fermi_level_per_eV_cm3": 6.1e+21}}, "band_at_the_fermi_surface": {"slope_over_the_undoped_band's": 0.99, "at_each_pair_of_k_points": [0.99, 0.99, 0.99, 0.99], "with_only_the_seven_nearest_put_down_to_the_array": 0.99, "with_the_array's_own_slowing": 0.98, "weight_kept_percent": 97, "on_the_dopant_percent": 4.5, "mostly_in_its_shell": "p", "on_the_replaced_atom_when_undoped_percent": 5.3}, "scattering_potential_for_holes_eV_ang3": 29.0}, "agreement": "The methods agree on the number of free carriers. At the undoped lattice the gap narrows in HSE06, r²SCAN, TASK and LAK. Against the rigid bands', the optical mass changes by no more than 8% in HSE06, r²SCAN, TASK and LAK."}, "run_times": ["PBEsol relaxation of a doped cell in VASP, 6 runs (64 atoms): 178 to 543 s each on 8 vCPUs (AMD EPYC).", "r²SCAN relaxation of a doped cell in VASP (64 atoms): 450 s on 16 vCPUs (Intel Xeon).", "r²SCAN relaxation of a doped cell in VASP (64 atoms): 1,303 s on 32 vCPUs (AMD EPYC).", "r²SCAN relaxation of a doped cell in VASP (32 atoms): 310 s on 8 vCPUs (AMD EPYC).", "r²SCAN bands of the doped cell in VASP (32 atoms): 282 s on 16 vCPUs (Intel Xeon).", "r²SCAN stress of the doped cell in VASP (32 atoms): 498 s on 8 vCPUs (AMD EPYC).", "r²SCAN stress of the undoped cell in VASP (32 atoms): 611 s on 8 vCPUs (AMD EPYC).", "r²SCAN bands of the undoped cell in VASP (32 atoms): 302 s on 16 vCPUs (AMD EPYC).", "r²SCAN bands of the undoped cell with carriers in a uniform background in VASP (32 atoms): 329 s on 16 vCPUs (AMD EPYC).", "TASK bands of the doped cell in VASP (32 atoms): 280 s on 16 vCPUs (AMD EPYC).", "TASK bands of the undoped cell in VASP (32 atoms): 342 s on 16 vCPUs (AMD EPYC).", "TASK bands of the undoped cell with carriers in a uniform background in VASP (32 atoms): 441 s on 16 vCPUs (Intel Xeon).", "LAK bands of the doped cell in VASP (32 atoms): 344 s on 16 vCPUs (AMD EPYC).", "LAK bands of the undoped cell in VASP (32 atoms): 351 s on 16 vCPUs (AMD EPYC).", "LAK bands of the undoped cell with carriers in a uniform background in VASP (32 atoms): 419 s on 16 vCPUs (AMD EPYC).", "HSE06 bands of the doped cell in VASP (32 atoms): 902 s on 16 vCPUs (AMD EPYC).", "HSE06 bands of the undoped cell in VASP (32 atoms): 837 s on 16 vCPUs (AMD EPYC).", "HSE06 bands of the undoped cell with carriers in a uniform background in VASP (32 atoms): 1,034 s on 16 vCPUs (Intel Xeon)."]}